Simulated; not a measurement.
{"formula": "Ca2Y3Te6", "space_group": "C2/m", "property": "relaxed structure and formation energy", "method": {"name": "r²SCAN+rVV10", "program": "dft"}, "notes": ["A learned potential took the relaxation's first steps, and DFT finished it. No distortion of lower symmetry was looked for, except any that an order of spins or orbitals brings, so the crystal may be unstable against one.", "The values with spin–orbit coupling rest on a further run, with no atom moved. All the others leave it out.", "The hull is built from a list of measured and predicted phases of these elements, in the same method. Most of those were relaxed by a learned potential and then loosely by DFT, which in a few left the potential's cell as it was.", "In our tests the cohesive energies of 22 transition metals missed by 0.4 eV per atom on average, and a compound carries its elements' errors in proportion.", "The states at the Fermi level are averaged over about 0.1 eV.", "A label such as Y1 counts that element's sites, in the structure's order.", "The formation energy is relative to fcc Ca, hcp Y (ferromagnetic in r²SCAN+rVV10, unlike the real metal; the moments lower that metal by about 40 meV per Y atom) and trigonal Te.", "Our list of phases has no other structure of this formula, so none was compared."], "values": {"formation_energy_eV_per_atom": -1.767, "energy_above_hull_meV_per_atom": 4, "cohesive_energy_eV_per_atom": 4.72, "band_gap_eV": 0.0, "states_at_fermi_level_per_eV_per_atom": 0.27, "unenhanced_sommerfeld_coefficient_mJ_per_K2_per_mol_of_atoms": 0.65, "density_g_per_cm3": 5.17, "volume_Å3_per_atom": 32.51, "magnetic_order": "none", "formation_energy_with_spin_orbit_eV_per_atom": -1.757, "band_gap_with_spin_orbit_eV": 0.0, "states_at_fermi_level_with_spin_orbit_per_eV_per_atom": 0.28, "dimensions_of_bonding": 3, "is_polar": false, "nearest_neighbours_Å": {"Y–Te": 3.07, "Ca–Te": 3.13}, "neighbours": {"Ca": "6 Te at 3.13 Å [CaTe₆ octahedron]", "Y1": "6 Te (4 at 3.07 and 2 at 3.10 Å) [YTe₆ octahedron]", "Y2": "6 Te (2 at 3.07, 2 at 3.08 and 2 at 3.10 Å) [YTe₆ octahedron]", "Te1": "3 Y (2 at 3.08 and 1 at 3.10 Å) and 2 Ca at 3.13 Å", "Te2": "3 Y (2 at 3.07 and 1 at 3.10 Å) and 2 Ca at 3.13 Å"}, "lowest_mixture_of_other_formulas": [{"formula": "Y3Te4", "space_group": "C2/m", "share_of_atoms": 0.636, "formation_energy_eV_per_atom": -1.682, "structure_is_by_analogy": true}, {"formula": "CaTe", "space_group": "Fm-3m", "share_of_atoms": 0.364, "formation_energy_eV_per_atom": -1.927, "structure_is_from": "the Materials Project"}], "energy_above_that_mixture_meV_per_atom": 4}, "structure": {"cell": {"a": 7.538, "b": 13.052, "c": 7.691, "beta": 109.06}, "sites": [["Ca", "4g", 0, 0.1663, 0], ["Y", "2c", 0, 0, 0.5], ["Y", "4h", 0, 0.3323, 0.5], ["Te", "4i", 0.2551, 0, 0.2546], ["Te", "8j", 0.2492, 0.3352, 0.2535]], "relaxed_in": "r²SCAN+rVV10", "before_relaxation": {"source": "a calculated one from the Alexandria database", "space_group": "C2/m", "cell": {"a": 7.584, "b": 13.133, "c": 7.775, "beta": 109.02}, "sites": [["Ca", "4g", 0, 0.1664, 0], ["Y", "2c", 0, 0, 0.5], ["Y", "4h", 0, 0.3323, 0.5], ["Te", "4i", 0.2548, 0, 0.2561], ["Te", "8j", 0.2499, 0.3349, 0.2548]]}}, "notes_on_the_results": {"notes": ["Through its 6 Te, Ca shares edges with 3 Ca and 6 Y, and corners with 6 Y. Through its 6 Te, each Y shares edges with 4 Ca and 6 Y, and corners with 4 Ca.", "The relaxed crystal is itself among the listed phases, one from Alexandria.", "No lower state came from starting with parallel spins."], "on_the_method": {"known_error": "On compounds with a large volume per atom in our tests, it missed measured formation enthalpies by 0.06 eV per atom and volumes by 1.7% on average. Its competing phases and elements may have used any of our builds. Put on one zero, their energies agreed within 0.13 meV per atom in nine of ten, but about one magnetic run in fifty ended in another state."}}, "run_times": {"relaxation_and_ground_state": ["The learned potential PET-MAD, first guess at the structure, which DFT may not use (11 atoms): 15 s on 4 vCPUs (AMD EPYC).", "r²SCAN+rVV10 single point (11 atoms, 3×3×3 k-mesh, spin-polarised): 16 s on 4 vCPUs (AMD EPYC).", "r²SCAN+rVV10 single point, 4 runs (11 atoms): from 6 s (96 k-points, light settings) to 15 s (256 k-points) on 16 vCPUs (AMD EPYC), summing to 43 s.", "r²SCAN+rVV10 relaxation (11 atoms, 96 k-points, 6 steps): 19 s on 16 vCPUs (AMD EPYC).", "r²SCAN+rVV10 single point with band energies (11 atoms, 135 k-points, bands at 189 k-points): 22 s on 16 vCPUs (AMD EPYC).", "r²SCAN+rVV10 single point with density of states (11 atoms, 63 k-points, 504-point k-mesh for the density of states): 17 s on 16 vCPUs (AMD EPYC).", "r²SCAN+rVV10+SOC single point with density of states (11 atoms, 63 k-points, 504-point k-mesh for the density of states): 51 s on 16 vCPUs (AMD EPYC).", "Together these used 43 vCPU-minutes."]}}